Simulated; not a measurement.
{"formula": "Ni5SnS", "space_group": "P4/mmm", "property": "Mössbauer parameters", "of": {"nucleus": "119Sn"}, "method": {"name": "r²SCAN", "program": "dft", "known_error": "In our tests its isomer shifts missed 27 measured ones by 0.12 mm/s on average, and its splittings were typically a quarter off, and too large for tin(II)."}, "notes": ["The parameters are for atoms at rest. Velocities are for the γ ray of 23.87 keV. The splitting has the sign of eQVzz, for the excited level's tabulated quadrupole moment Q of −132 mb (Stone, IAEA, INDC(NDS)-0833, 2021).", "The hyperfine field rests on the calculated magnetic order, leaves out its orbital and dipolar parts, and isn't given as a value. At Sb in Pd₂MnSb it was 15% too large (Phys. Rev. C 13, OSTI 7362589).", "The isomer shift is against CaSnO₃ or SnO₂, from the density at the nucleus by a straight line that is fitted to the measured shifts of 27 sites. How well it ranks similar crystals hasn't been tested.", "Spin–orbit coupling is left out, which can move the gradients at and beside Sn. In our tests it moved some heavy elements' by next to nothing, and Bi's in Bi₂Se₃ by over half.", "The gradients are those of the magnetic state, whose order, uneven filling of the orbitals or slight distortion can give a site a gradient or an asymmetry that the structure's symmetry forbids."], "caution": "The crystal's structure or ground state is in some doubt; see the notes after the results.", "values": {"sites": {"Sn": {"isomer_shift_mm_per_s": 1.25, "quadrupole_splitting_mm_per_s": 0.09, "Vzz_1e21_V_per_m2": -1.14, "asymmetry": 0, "Vzz_axis": "along c", "contact_hyperfine_field_T": null}}}, "structure": {"cell": {"a": 3.681, "c": 6.309}, "sites": [["Ni", "1a", 0, 0, 0], ["Ni", "4i", 0, 0.5, 0.2974], ["Sn", "1c", 0.5, 0.5, 0], ["S", "1b", 0, 0, 0.5]], "relaxed_in": "r²SCAN", "starting_structure": "a calculated one from the Alexandria database"}, "ground_state": {"method": "r²SCAN", "program": "dft", "energy_above_hull_meV_per_atom": 38, "magnetic_order": "ferromagnetic", "kind_of_order_is_decided_in_this_method": false}, "notes_on_the_results": {"notes": ["At Sn the calculation gives a contact hyperfine field of +0.6 T, counted as positive along the crystal's net spin moment.", "By Löwdin's projections, Sn's valence shell holds 1.42 s and 3.20 p electrons, of which the p orbital along the axis of Vzz holds 1.12 electrons, and the two across it 1.04 each on average. These counts move charge from anions to cations, so they compare only between sites with like neighbours, and to about 0.03 electron. In our tests an imbalance of under 0.2 electron followed the gradient poorly. In a few test crystals an s electron was worth about +3.6 mm/s of shift, and a p electron −0.4.", "The remaining notes are on the crystal's structure and ground state.", "The magnetic order is undecided, since the lowest states are too close to rank with confidence. DFT often gives a metal weak moments that the real one lacks, so this one's may not be real."]}, "run_times": {"this_property": ["r²SCAN single point with electric field gradients, 2 runs (7 atoms, spin-polarised): 33 s (2,016 k-points) and 67 s (4,356 k-points) on 16 vCPUs (AMD EPYC).", "r²SCAN single point (7 atoms, 1,024 k-points, spin-polarised): 67 s on 4 vCPUs (AMD EPYC).", "Together these used 31 vCPU-minutes."]}}